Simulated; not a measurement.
{"formula": "Na2NpTiS4", "space_group": "P2/m", "property": "orbital make-up of the electronic states", "method": {"name": "r²SCAN, with Löwdin's projections of the states", "program": "our DFT code", "known_error": "In our tests on 61 crystals, our DFT code and VASP agreed within 0.05 eV on a centre and 1 point on a share nine times in ten, but another choice of orbitals often changes a share by 10 to 60% of itself, and typically moves a centre by 0.1 eV, or by 0.3 for an early metal's d and 0.7 for a metal's p."}, "notes": ["Our DFT code projects the states on free atoms' orbitals, made orthogonal by Löwdin's method, and our own script averages over energy, so counts and shares are approximate.", "A shell's centre is the mean energy of the middle 80% of its filled states, over all its element's atoms, and its marks are the means around their 10% and 90% points. Its count includes its share of the bonds, so a formally empty shell has one too.", "In reality the 5f states of Np are much changed by spin–orbit coupling and by correlation, which are left out, so their figures are only a rough guide.", "The shares of the highest filled and the lowest empty state are means over any states that are degenerate with them. Those within 0.3 eV can differ, since a flatter band nearby can outweigh that state.", "The rest of the states lies in shells that aren't named, such as most elements' outer s, or in no orbital, as between the atoms. Most metals' empty p shells aren't projected on, so their neighbours' counts and shares take in part of that weight.", "The d shell of Np is wide enough to take in part of the neighbours' states, so its weight in the filled states can be too high.", "The remaining notes are on the crystal's structure and ground state.", "A partly filled 5f shell has several states in r²SCAN, and a calculation can end in one that is up to 0.1 eV per atom above the lowest, with another gap and another ranking of the magnetic orders.", "The ground state's moments on neptunium are the spins alone, without the orbital moments that spin–orbit coupling brings. The real moments on neptunium, and their order, may be quite different, or they may vanish.", "r²SCAN puts the filled 5f levels of neptunium too high and the empty ones too low, so the real gap may be much wider than r²SCAN's.", "The ground state's two gaps alone don't show whether spin–orbit coupling has inverted the bands.", "r²SCAN can choose the wrong magnetic order, or give one to a crystal that really has none."], "caution": "The crystal's structure or ground state is in some doubt; see the notes after the results.", "values": {"filled_shells": {"Np 6d": {"electrons_per_atom": 2.2, "centre_eV": null, "lower_mark_eV": null, "upper_mark_eV": -2.6}, "Np 5f": {"electrons_per_atom": 4.1, "centre_eV": -1.26, "lower_mark_eV": -3.0, "upper_mark_eV": -0.4}, "Ti 3d": {"electrons_per_atom": 2.6, "centre_eV": -2.1, "lower_mark_eV": -6.0, "upper_mark_eV": -0.2}, "S 3p": {"electrons_per_atom": 4.8, "centre_eV": -3.64, "lower_mark_eV": -4.9, "upper_mark_eV": -2.5}}, "shares_within_0.3_eV_of_the_valence_band_top_percent": {"Ti 3d": 68, "Np 5f": 20, "S 3p": 6, "Np 6d": 4, "the rest": 3}, "shares_within_0.3_eV_of_the_conduction_band_bottom_percent": {"Np 5f": 54, "Ti 3d": 25, "S 3p": 14, "Np 6d": 3, "the rest": 4}, "shares_of_the_highest_filled_state_percent": {"Ti 3d": 81, "S 3p": 9, "Np 6d": 4, "Np 5f": 2, "the rest": 3}, "shares_of_the_lowest_empty_state_percent": {"Np 5f": 46, "Ti 3d": 27, "S 3p": 13, "Np 6d": 9, "the rest": 6}}, "structure": {"cell": {"a": 6.569, "b": 3.868, "c": 6.998, "beta": 108.54}, "sites": [["Na", "1a", 0, 0, 0], ["Na", "1e", 0.5, 0.5, 0], ["Np", "1f", 0, 0.5, 0.5], ["Ti", "1g", 0.5, 0, 0.5], ["S", "2m", 0.2569, 0, 0.7304], ["S", "2n", 0.2785, 0.5, 0.2865]], "relaxed_in": "r²SCAN", "starting_structure": "a calculated one from the Alexandria database"}, "ground_state": {"method": "r²SCAN", "program": "our DFT code", "energy_above_hull_meV_per_atom": 45, "magnetic_order": "antiferromagnetic", "kind_of_order_is_decided_in_this_method": false}, "notes_on_the_results": {"notes": ["Part of Np 6d lies far down, among the s bands, which pull its lower mark down to −13.4 eV, and can pull its centre too, which comes out at −5.56 eV, so neither is given as a value.", "Energies are from the valence-band top, and states are counted down to −12 eV, or −17 for Np 6d, Ti 3d and S 3p. A shell may have gaps between its marks, so its centre is a mean and needn't be a level. Weight in a distant band can pull a mark far out, and the centre too.", "The remaining notes are on the crystal's structure and ground state.", "The magnetic order is undecided, since the lowest states are too close to rank with confidence.", "The gap depends on the order: in r²SCAN and on the same k-points, another state, with a net moment of 5.0 μB per formula unit, has a gap that is 0.08 eV narrower."]}, "run_times": {"this_property": ["Our DFT code, r²SCAN single point with density of states (16 atoms, 120 k-points, 630-point k-mesh for the density of states, spin-polarised): 77 s on 16 vCPUs (Intel Xeon)."]}}